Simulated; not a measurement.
{"formula": "SrNb6O16", "space_group": "Amm2", "property": "surface energy and band edges", "of": {"face": "(0 1 0)", "termination": "Nb2O2, with O at 0.16 Å beneath it as cut"}, "method": {"name": "r²SCAN on a slab, with HSE06 for the band edges that are marked so", "program": "dft", "known_error": "In our tests on ten faces, ionisation energies were on average 0.4 eV off in HSE06 and 0.8 in r²SCAN, and up to 1.1 and 1.7 too low (MgO), and seven faces' affinities 0.3 and 0.4 eV off on average, and up to 0.9 and 1.2; the surface energy is untested."}, "notes": ["The band edges are the crystal's own, and leave out the face's states in the gap.", "The cut breaks 10.5 Nb–O (1.92 to 2.14 Å) bonds per nm², for the two new faces together.", "The slab is bare and stoichiometric. A learned potential (PET-OMat) chose its cut and starting positions, from which r²SCAN relaxed it, with its middle held. A reconstruction may have been missed.", "The remaining notes are on the crystal's structure and ground state.", "The gap in r²SCAN is typically 20 to 30% too narrow, by our tests."], "caution": "Some of these results are doubtful; see the notes after them.", "structure": {"cell": {"a": 3.862, "b": 10.361, "c": 14.839}, "sites": [["Sr", "2a", 0, 0, -0.0005], ["Nb", "2b", 0.5, 0, 0.1914], ["Nb", "2b", 0.5, 0, 0.4051], ["Nb", "4e", 0.5, 0.1817, 0.8368], ["Nb", "4e", 0.5, 0.1868, 0.5837], ["O", "2a", 0, 0, 0.1747], ["O", "2a", 0, 0, 0.396], ["O", "2b", 0.5, 0, 0.5417], ["O", "2b", 0.5, 0, 0.8864], ["O", "4d", 0, 0.1716, 0.86], ["O", "4d", 0, 0.186, 0.5861], ["O", "4e", 0.5, 0.1242, 0.2879], ["O", "4e", 0.5, 0.1277, 0.0844], ["O", "4e", 0.5, 0.1483, 0.7145], ["O", "4e", 0.5, 0.1926, 0.4451]], "relaxed_in": "r²SCAN", "starting_structure": "a calculated one from the Materials Project", "slab": {"atoms": 69, "thickness_A": 15.5, "surface_cell": {"a": 3.86, "b": 14.84, "gamma": 90.0}}}, "values": {"surface_energy_J_per_m2": 1.17, "ionisation_energy_eV": 6.39, "electron_affinity_eV": 4.2, "ionisation_energy_hse06_eV": 7.07, "electron_affinity_hse06_eV": 3.94, "gap_at_face_eV": 1.57, "filled_surface_states_above_valence_top_eV": 0.18, "empty_surface_states_below_conduction_bottom_eV": 0.45, "tensile_surface_stress_averaged_over_directions_N_per_m": 2.6, "outer_atoms_move_out_from_slab_middle_A": {"Nb": -0.03, "O": {"least": 0.2, "greatest": 0.36}}}, "ground_state": {"method": "r²SCAN", "program": "dft", "energy_above_hull_meV_per_atom": 19, "magnetic_order": "none"}, "notes_on_the_results": {"notes": ["Another cut of this face, which the learned potential puts about as low or lower, wasn't calculated to the end or failed a check."]}, "run_times": {"this_property": ["The learned potential PET-OMat, first guess at the structure, which DFT may not use (23 atoms): 14 s on 4 vCPUs (AMD EPYC).", "The learned potential PET-OMat, screening and relaxations of candidate slabs, 5 runs (at most 128 atoms): from 1.8 min (1 face) to 8.6 min (12 faces) on 16 vCPUs, summing to 21 min.", "r²SCAN single point, 24 runs: from 47 s (46 atoms, 12 k-points, cell with vacuum) to 2.2 h (138 atoms, 42 k-points, cell with vacuum) on 16 vCPUs, summing to 6.1 h.", "r²SCAN single point, 7 runs: from 11 s (23 atoms, 54 k-points) to 50 s (46 atoms, 4 k-points, cell with vacuum) on 4 vCPUs (AMD EPYC), summing to 2.8 min.", "r²SCAN relaxation in a fixed cell, 4 runs (cell with vacuum): from 2.9 min (46 atoms, 10 k-points, 6 steps) to 40 min (115 atoms, 5 k-points, 29 steps) on 16 vCPUs (AMD EPYC), summing to 57 min.", "r²SCAN single point with band energies, 2 runs (12 k-points, bands at 21 k-points, cell with vacuum): 3.8 min (69 atoms) and 15 min (115 atoms) on 16 vCPUs (AMD EPYC).", "r²SCAN single point with band energies, 2 runs (23 atoms, bands at 1 k-point): 20 s (32 k-points) and 27 s (54 k-points) on 4 vCPUs (AMD EPYC).", "HSE06 single point with band energies (23 atoms, 54 k-points, bands at 4 k-points): 98 s on 16 vCPUs (AMD EPYC).", "HSE06 single point (46 atoms, 4 k-points, cell with vacuum): 7.5 min on 16 vCPUs (AMD EPYC).", "Together these used 126 vCPU-hours.", "These runs were for 8 cuts of its faces together."]}}